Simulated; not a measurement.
{"formula": "KFeNpN3", "space_group": "P-1", "property": "Mössbauer parameters", "of": {"nucleus": "237Np"}, "method": {"name": "r²SCAN", "program": "dft", "known_error": "In our tests its isomer shifts missed 6 measured ones by 6 mm/s on average, of a range of 92."}, "notes": ["The parameters are for atoms at rest. They are calculated with harder PAW data than usual. Velocities are for the γ ray of 59.54 keV. The coupling is eQVzz, for the ground level's tabulated quadrupole moment Q of +3886 mb (Stone, IAEA, INDC(NDS)-0833, 2021).", "The isomer shift is against NpAl₂, from the density at the nucleus by a straight line that is fitted to the measured shifts of 6 sites. So few sites, of which only one is in a metal, make the known error itself unsure. The one of Np(VI) was missed by 16 mm/s when it was left out of the fit. We haven't compared this nucleus's calculated couplings with measured ones.", "Spin–orbit coupling is left out, which can move the gradients at and beside Np. In our tests it moved some heavy elements' by next to nothing, and Bi's in Bi₂Se₃ by over half.", "The gradients are those of the magnetic state, whose order, uneven filling of the orbitals or slight distortion can give a site a gradient or an asymmetry that the structure's symmetry forbids.", "The remaining notes are on the crystal's structure and ground state.", "A partly filled 5f shell has several states in r²SCAN, and a calculation can end in one that is up to 0.1 eV per atom above the lowest, with another gap and another ranking of the magnetic orders. An order of the 5f electrons can distort a crystal far more here than it really does: in our tests it strained a cubic one by 3.5%.", "The ground state's moments on neptunium are the spins alone, without the orbital moments that spin–orbit coupling brings. The real moments on neptunium, and their order, may be quite different, or they may vanish.", "r²SCAN puts the filled 5f levels of neptunium too high and the empty ones too low, so the real gap may be much wider than r²SCAN's.", "The ground state's two gaps alone don't show whether spin–orbit coupling has inverted the bands.", "r²SCAN can choose the wrong magnetic order, or give one to a crystal that really has none."], "values": {"sites": {"Np": {"isomer_shift_mm_per_s": -24, "quadrupole_coupling_mm_per_s": null}}}, "structure": {"cell": {"a": 3.476, "b": 7.775, "c": 8.01, "alpha": 75.96, "beta": 89.6, "gamma": 86.82}, "sites": [["K", "2i", 0.2309, 0.1954, 0.2842], ["Fe", "2i", 0.2402, 0.0771, 0.901], ["Np", "2i", 0.2653, 0.6559, 0.3396], ["N", "2i", 0.1915, 0.165, 0.6604], ["N", "2i", 0.2731, 0.8447, 0.0466], ["N", "2i", 0.2915, 0.5253, 0.6384]], "relaxed_in": "r²SCAN", "starting_structure": "a calculated one from the Alexandria database"}, "ground_state": {"method": "r²SCAN", "program": "dft", "energy_above_hull_meV_per_atom": 38, "magnetic_order": "antiferromagnetic"}, "notes_on_the_results": {"notes": ["At Np the calculation gives a quadrupole coupling eQVzz of +151.11 mm/s, from Vzz = +77.2 at 53° to its shortest bond (to N) and η = 0.03, with Vzz in 10²¹ V/m².", "No quadrupole coupling is given as a value, since the f shell may be partly filled, and this calculation can't be relied on for which of its orbitals are filled.", "No hyperfine field is given, since at Np it usually comes mostly from the 5f electrons' orbital moment, which needs spin–orbit coupling.", "The remaining notes are on the crystal's structure and ground state.", "The crystal's relaxation began in space group P2_1/m with 12 atoms in the primitive cell, and didn't keep that symmetry."]}, "run_times": {"this_property": ["r²SCAN single point with electric field gradients (24 atoms, 96 k-points, spin-polarised, 800 eV cutoff): 5.2 min on 16 vCPUs (Intel Xeon)."]}}